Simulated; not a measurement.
{"formula": "RbTl2TiBr6", "space_group": "P-1", "property": "refractive index and optical absorption", "method": {"name": "r²SCAN+U+rVV10 by independent particles, moved to HSE06's gap, without excitons, local fields, phonons or spin–orbit coupling", "program": "dft", "known_error": "We have no test on magnets, and in our tests on 54 other crystals with direct gaps over 1.2 eV, it missed the refractive index measured below the gap by 3% on average."}, "notes": ["In a magnet one shift for all transitions is crude, and those within an ion's own shell, which colour many such crystals, are missing. If p, d or f levels of Tl form a band edge, spin–orbit coupling mixes them, which can brighten a weak or forbidden transition, though not one that parity forbids, and can shrink the spread between polarisations.", "HSE06 can hold up moments and open a false gap in a compound that is really a metal, as many with one d electron or a mixed valence are.", "The onsets share the error of HSE06's gap. In our tests on 44 magnetic insulators of 3d metals, HSE06 missed the measured gap, mostly an edge of absorption, by 0.7 eV on average, and was usually too wide.", "Coordinates of k are in the reciprocal axes of the conventional cell.", "The remaining notes are on the crystal's structure and ground state.", "In our tests on five chlorides and bromides, the gap in r²SCAN with a U was up to 1.5 eV too narrow.", "r²SCAN+U+rVV10 can choose the wrong magnetic order, or give one to a crystal that really has none.", "A U can give moments to a compound with one d electron that really has none, as it does the metal SrVO₃, and VO₂, whose ions really pair.", "With a U, an order of the d orbitals can distort a crystal far more than it really does."], "caution": "Some of these results are doubtful; see the notes after them.", "values": {"refractive_index_at_long_wavelengths": 1.95, "electronic_permittivity": 3.79, "refractive_index_at_589_nm": 2.02, "refractive_index_at_589_nm_by_polarisation": {"at 27° from b": 2.0, "at 56° from a": 2.02, "at 34° from a": 2.03}, "birefringence_at_long_wavelengths": 0.024, "birefringence_at_589_nm": 0.033, "abbe_number": null, "onset_of_direct_absorption_at_1_per_μm_eV": 3.52, "onset_above_band_gap_eV": 1.16, "onset_of_direct_absorption_at_10_per_μm_eV": 3.81, "direct_absorption_at_589_nm_per_μm": 0, "efficiency_of_an_ideal_solar_cell_0.5_μm_thick_by_direct_absorption_percent": 2.5}, "structure": {"cell": {"a": 7.42, "b": 7.523, "c": 7.559, "alpha": 67.63, "beta": 67.75, "gamma": 67.7}, "sites": [["Rb", "1a", 0, 0, 0], ["Tl", "2i", 0.2678, 0.2595, 0.2707], ["Ti", "1h", 0.5, 0.5, 0.5], ["Br", "2i", 0.1755, 0.3803, 0.6784], ["Br", "2i", 0.3122, 0.8234, 0.6201], ["Br", "2i", 0.3846, 0.6815, 0.1777]], "relaxed_in": "r²SCAN+U+rVV10 (U = 1.4 eV on Ti)", "starting_structure": "a calculated one from the Alexandria database"}, "ground_state": {"method": "r²SCAN+U+rVV10", "program": "dft", "energy_above_hull_meV_per_atom": 41, "magnetic_order": "ferromagnetic", "kind_of_order_is_decided_in_this_method": false}, "notes_on_the_results": {"notes": ["Every transition is moved up by 0.88 eV, which makes the least direct gap 2.61 eV, as in HSE06. The band gap in HSE06 is 2.37 eV, and without phonons nothing is absorbed between the two.", "The transition across r²SCAN+U+rVV10's least direct gap, at the zone-boundary point k = (0.5, 0.5, 0.5), is forbidden or nearly so: its Kane energy 2|p|²/m is under 0.01 eV. The first transition at that point whose mean Kane energy is 1 eV or more lies 2.39 eV higher.", "Direct absorption that is under 1 per μm, but can still matter in a thick piece, begins at the least direct gap of 2.61 eV.", "Some polarisation reaches 1 per μm at 2.64 eV, but from 2.76 to 3.47 eV none does, and only at 3.59 eV do they all. The first polarisation lies nearly perpendicular to the ab plane and the last at 18° from b, 80° apart. In between, the strongest absorption falls back to 0.00 per μm, at 3.05 eV.", "Up to 10 eV, the mean ε₂, smoothed by 0.1 eV, has peaks of 1.4 at 3.9 eV, 2.0 at 4.6 eV, 6.5 at 6.9 eV and 2.4 at 8.7 eV.", "The mean index rises by 0.0668 from 656 to 486 nm, for an Abbe number of 15.3, which doesn't count, since the crystal absorbs at or near those wavelengths.", "Sunlight (AM1.5G) offers 8.0 mA/cm² above the band gap of 2.37 eV, of which a film 500 nm thick on a mirror, with no reflection at its front, absorbs 1.3 by direct transitions. With only the radiative loss of a perfect absorber with that gap, a film's efficiency would be 2.5%.", "A weaker band lies below the main absorption, and the onset at 1 per μm may be either's.", "The remaining notes are on the crystal's structure and ground state.", "The crystal's relaxation began in space group R3 with 10 atoms in the primitive cell, and didn't keep that symmetry.", "The magnetic order is undecided, since the lowest states are too close to rank with confidence. The spins lie 7.4 Å or more apart and hardly couple, so they would be paramagnetic at all but the lowest temperatures.", "The gap depends on the order: in r²SCAN+U+rVV10 and on the same k-points, another state, with opposed spins and no net moment, has a gap that is 0.21 eV wider."]}, "run_times": {"this_property": ["HSE06 single point with band energies (10 atoms, 3×3×3 k-mesh, bands at 7 k-points, spin-polarised): 55 s on 16 vCPUs (Intel Xeon).", "r²SCAN+U+rVV10 single point with independent-particle optics (10 atoms, 144 k-points, 72-point k-mesh for the optics, 110 bands, k·p interpolation between the k-points, spin-polarised): 64 s on 16 vCPUs (Intel Xeon).", "r²SCAN+U+rVV10 single point with independent-particle optics (10 atoms, 144 k-points, 1 k-point for the optics, 26 empty bands, spin-polarised): 73 s on 16 vCPUs (AMD EPYC).", "Together these used 51 vCPU-minutes."]}}